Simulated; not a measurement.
{"material": "amorphous Al₃₃Si₃₁Hf₂₄Mg₁₂ oxide", "family": "amorphous high-κ oxides", "design": {"base": "Al", "second": "Si", "second_percent": 31, "third": "Mg", "third_percent": 12, "fourth": "Hf", "fourth_percent": 24, "nitrogen": 0}, "nominal_atomic_percent": {"Al": 12.15, "Hf": 8.84, "Mg": 4.42, "O": 63.17, "Si": 11.42}, "method": "One cell of this glass, which learned potentials quenched from the melt and DFT then relaxed. One cell's values scatter about the glass's. Springs kept the hot anions from pairing. So fast a quench leaves more disorder than a real glass has, and the composition may really crystallise or unmix. VASP then calculated the cells in r²SCAN+rVV10 at one k-point, without spin. A cell counts as relaxed if no force is over 0.15 eV/Å. A learned potential proposes how the ions follow a strain or a field, and directions in which it slides are pinned. That can leave one cell's modulus a fifth too high. The moduli are Voigt's averages, an upper bound. Neighbours are counted within 1.32 times the cation's usual distance to its three nearest anions, and their means are over the cations. The mean bond length averages each kind of bond's median. The formation energy is from the elements' crystals and molecules, whose runs had their own cutoff and k-meshes, with no correction. The electrons' responses are plain r²SCAN's. The spectrum is of independent electrons on a finer mesh, with the empty bands raised by HSE06's shift. Tauc's line is fitted where α is 30,000 to 200,000 per cm, and no gap is given where it ends well below the cells' lowest transitions. The index is at 633 nm, from ε∞ in a finite field, with that spectrum's dispersion.", "check_against_measurements": {"summary": "Against measurements on dense films and bulk glasses of oxides and oxynitrides, this method's mean error, and its root-mean-square error in a change, were: density 1% low and 5% (45 cases); Young's modulus 18% low and 21% (29 cases); index 1% high and 3% (34 cases); dielectric constant κ 3% low and 37% (76 cases); Tauc gap 13% low and 23% (31 cases, and 1 with no value). Over amorphous materials of all sorts, they were 1% high and 2% for 50 bond lengths, and 1% high and 13% for 53 coordination numbers. No formation energy or thermal conductivity was compared.", "properties": {"density": {"bar": "met", "least_change_taken_as_resolved": "12%"}, "Young's modulus": {"bar": "missed, with an error in a change of 21% (23% among films), against a bar of 11% and 64% for predicting no change", "least_change_taken_as_resolved": "26%"}, "refractive index": {"bar": "missed, with an error in a change of 4.1% among films, against a bar of 3.5% and 19% for predicting no change", "least_change_taken_as_resolved": "7%"}, "dielectric constant κ": {"bar": "missed, with an error in a change of 37% (45% among films), against a bar of 15% and 90% for predicting no change", "least_change_taken_as_resolved": "57%"}, "Tauc gap": {"bar": "missed, with an error in a change of 23%, against a bar of 9% and 39% for predicting no change", "least_change_taken_as_resolved": "26%"}, "mean bond length": {"bar": "missed, with an error in a change of 2.7% among films, against a bar of 2% and 22% for predicting no change", "least_change_taken_as_resolved": "4%"}, "mean coordination number": {"bar": "missed, with an error in a change of 13% (15% among films), against a bar of 10% and 69% for predicting no change", "least_change_taken_as_resolved": "17%"}}}, "atoms_in_the_cell": {"Al": 12, "Hf": 9, "Mg": 5, "O": 65, "Si": 12}, "density_g_per_cm3": 4.712, "youngs_modulus_gpa": 125.735, "mean_coordination": 4.842, "mean_bond_length_angstrom": 1.891, "formation_energy_ev_per_atom": -3.22, "static_dielectric_constant": 9.783, "refractive_index": 1.747, "tauc_gap_ev": 6.053, "bulk_modulus_gpa": 89.201, "shear_modulus_gpa": 49.695, "electronic_dielectric_constant": 2.997, "hse06_gap_between_levels_at_gamma_ev": 5.613, "failures": [], "structure_from_the_learned_potential": {"cubic_cell_side_angstrom": 10.68, "positions_angstrom": {"Al": [[1.488, 6.561, 7.988], [2.662, 9.999, 3.83], [3.997, 9.175, 0.57], [10.347, 7.138, 2.259], [2.714, 4.724, 4.226], [10.528, 4.064, 3.414], [4.393, 0.863, 6.142], [7.343, 2.192, 7.525], [6.201, 5.601, 3.504], [8.371, 5.551, 1.209], [9.112, 3.281, 5.625], [10.255, 9.204, 4.137]], "Hf": [[4.483, 6.378, 6.723], [1.257, 10.001, 1.049], [1.905, 3.336, 6.59], [7.41, 5.235, 8.346], [3.074, 0.886, 9.293], [7.432, 2.675, 2.768], [7.965, 9.835, 1.986], [7.865, 8.322, 7.113], [5.52, 6.247, 0.536]], "Mg": [[5.217, 3.385, 5.591], [5.153, 0.437, 2.874], [5.107, 8.586, 4.387], [8.97, 10.431, 9.652], [10.104, 1.219, 2.9]], "O": [[0.5, 2.741, 2.176], [10.144, 10.248, 0.5], [2.544, 9.609, 10.247], [8.981, 10.568, 4.009], [6.177, 9.42, 2.692], [7.044, 6.423, 2.145], [8.719, 6.814, 8.505], [4.004, 8.333, 6.216], [0.345, 0.32, 7.938], [3.089, 3.163, 1.59], [1.258, 7.904, 1.76], [6.741, 3.254, 8.992], [0.869, 10.296, 3.172], [4.786, 4.88, 10.004], [3.624, 10.545, 7.485], [1.294, 3.754, 4.517], [5.467, 2.27, 2.094], [3.207, 6.669, 8.116], [4.916, 10.507, 10.291], [9.95, 5.408, 2.341], [5.4, 8.148, 10.386], [8.291, 1.575, 5.967], [5.187, 4.43, 7.49], [0.043, 7.338, 4.138], [4.078, 3.664, 3.905], [9.739, 4.95, 9.68], [10.511, 2.592, 9.291], [1.258, 4.669, 8.167], [3.793, 7.466, 1.32], [6.718, 4.065, 4.217], [5.373, 6.596, 4.673], [8.601, 7.083, 5.724], [3.08, 5.057, 5.91], [6.638, 9.465, 8.324], [5.075, 4.956, 2.09], [1.802, 1.329, 0.317], [7.174, 9.682, 5.707], [0.621, 7.063, 9.424], [9.786, 4.9, 4.995], [9.368, 8.577, 2.634], [10.532, 2.613, 6.64], [1.546, 8.757, 7.594], [8.088, 3.842, 6.988], [9.386, 6.996, 0.55], [5.823, 1.725, 6.728], [8.649, 1.27, 8.388], [9.297, 2.79, 3.878], [2.007, 10.015, 5.482], [6.68, 1.091, 4.052], [2.375, 5.814, 2.944], [1.349, 4.059, 0.059], [3.352, 10.22, 2.031], [4.341, 2.356, 9.395], [0.441, 6.571, 6.591], [7.47, 9.747, 0.025], [2.089, 2.118, 8.149], [7.244, 5.742, 10.335], [10.132, 9.348, 5.899], [7.967, 3.892, 1.428], [9.462, 9.101, 8.266], [4.274, 10.626, 4.573], [6.418, 6.768, 7.455], [8.341, 1.095, 1.853], [3.105, 8.26, 3.7], [3.448, 2.31, 5.93]], "Si": [[4.437, 3.474, 2.348], [2.647, 7.312, 2.482], [6.127, 9.508, 9.815], [5.143, 3.662, 8.999], [10.065, 6.47, 5.407], [0.073, 9.5, 7.353], [1.637, 2.806, 1.036], [10.192, 1.712, 7.989], [7.745, 0.362, 5.02], [2.813, 9.324, 6.68], [9.816, 6.623, 9.704], [0.423, 4.074, 9.436]]}}, "structure_relaxed_by_dft": {"cubic_cell_side_angstrom": 10.651, "positions_angstrom": {"Al": [[1.493, 6.569, 7.971], [2.65, 9.969, 3.824], [4.0, 9.147, 0.563], [10.319, 7.119, 2.262], [2.718, 4.705, 4.22], [10.501, 4.042, 3.396], [4.388, 0.865, 6.135], [7.34, 2.177, 7.513], [6.197, 5.591, 3.495], [8.356, 5.544, 1.189], [9.081, 3.259, 5.6], [10.218, 9.177, 4.146]], "Hf": [[4.483, 6.371, 6.701], [1.266, 9.965, 1.063], [1.896, 3.34, 6.569], [7.382, 5.225, 8.314], [3.044, 0.874, 9.269], [7.413, 2.67, 2.732], [7.942, 9.785, 1.976], [7.859, 8.312, 7.085], [5.511, 6.242, 0.538]], "Mg": [[5.237, 3.365, 5.574], [5.12, 0.44, 2.851], [5.122, 8.58, 4.384], [8.97, 10.433, 9.671], [10.059, 1.201, 2.848]], "O": [[0.479, 2.73, 2.159], [10.093, 10.222, 0.579], [2.537, 9.575, 10.215], [8.952, 10.54, 3.984], [6.129, 9.39, 2.644], [7.032, 6.411, 2.134], [8.698, 6.798, 8.46], [3.997, 8.316, 6.197], [0.377, 0.302, 7.953], [3.067, 3.141, 1.619], [1.256, 7.879, 1.756], [6.735, 3.231, 8.977], [0.865, 10.26, 3.171], [4.785, 4.866, 9.977], [3.597, 10.523, 7.462], [1.297, 3.73, 4.493], [5.452, 2.266, 2.064], [3.213, 6.654, 8.107], [4.904, 10.494, 10.259], [9.931, 5.392, 2.328], [5.384, 8.133, 10.334], [8.263, 1.561, 5.943], [5.201, 4.422, 7.467], [0.066, 7.32, 4.142], [4.089, 3.653, 3.909], [9.716, 4.957, 9.677], [10.47, 2.6, 9.276], [1.253, 4.671, 8.144], [3.796, 7.449, 1.318], [6.723, 4.053, 4.202], [5.347, 6.573, 4.659], [8.561, 7.047, 5.69], [3.069, 5.052, 5.905], [6.606, 9.458, 8.265], [5.07, 4.948, 2.086], [1.782, 1.321, 0.316], [7.124, 9.636, 5.65], [0.626, 7.063, 9.408], [9.768, 4.872, 4.974], [9.314, 8.52, 2.671], [10.509, 2.594, 6.613], [1.539, 8.706, 7.575], [8.077, 3.829, 6.971], [9.357, 7.007, 0.554], [5.818, 1.712, 6.724], [8.65, 1.25, 8.358], [9.265, 2.769, 3.855], [1.97, 9.979, 5.468], [6.641, 1.097, 4.027], [2.378, 5.784, 2.932], [1.365, 4.056, 0.056], [3.325, 10.193, 2.023], [4.314, 2.345, 9.358], [0.42, 6.553, 6.594], [7.453, 9.717, 0.009], [2.058, 2.123, 8.135], [7.234, 5.746, 10.299], [10.047, 9.317, 5.917], [7.959, 3.884, 1.394], [9.435, 9.08, 8.295], [4.252, 10.602, 4.566], [6.405, 6.771, 7.425], [8.288, 1.081, 1.83], [3.098, 8.237, 3.694], [3.448, 2.313, 5.928]], "Si": [[4.428, 3.47, 2.343], [2.646, 7.285, 2.476], [6.112, 9.494, 9.765], [5.137, 3.641, 8.978], [10.034, 6.444, 5.393], [0.065, 9.461, 7.36], [1.627, 2.797, 1.032], [10.197, 1.704, 7.971], [7.705, 0.357, 4.989], [2.798, 9.296, 6.661], [9.787, 6.633, 9.677], [0.424, 4.079, 9.415]]}}, "run_times": ["melt and quench on the learned potential PET-MAD-S 1.6 (with VASP's single points, to correct its pressure), 6 runs (97 to 103 atoms): 6,711 to 7,433 s each on 4 vCPUs (AMD EPYC).", "r²SCAN+rVV10 relaxation in VASP, 6 runs (97 to 103 atoms): 291 to 388 s each on 16 vCPUs (AMD EPYC, Intel Xeon).", "r²SCAN response to a field in VASP, 4 runs (97 to 103 atoms): 648 to 1,902 s each on 16 vCPUs (AMD EPYC, Intel Xeon).", "r²SCAN+rVV10 force constants in VASP, 4 runs (97 to 103 atoms): 451 to 1,035 s each on 16 vCPUs (AMD EPYC).", "r²SCAN+rVV10 elastic constants in VASP, 6 runs (97 to 103 atoms): 609 to 1,077 s each on 16 vCPUs (AMD EPYC, Intel Xeon).", "HSE06 levels in VASP, 4 runs (97 to 103 atoms): 124 to 182 s each on 16 vCPUs (AMD EPYC, Intel Xeon).", "r²SCAN optical spectrum in VASP, 4 runs (97 to 103 atoms): 557 to 705 s each on 16 vCPUs (AMD EPYC)."]}